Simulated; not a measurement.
{"formula": "HgIrF6", "space_group": "R-3", "property": "magnetic ordering temperature, exchange couplings and magnons", "method": {"name": "r²SCAN fit to collinear orders' energies, with a classical Monte Carlo", "program": "The DFT code and UppASD 6.0.2", "known_error": "On insulators in our tests, it came within a quarter of the measured ordering temperature for 8 of 17, and was mostly too high."}, "notes": ["These values belong to the calculated collinear order, which may well not be the real one, and another order would have others.", "The couplings are from the energies of collinear orders, with the relaxed crystal held. 18 runs were made, in cells of up to 32 atoms. The k-meshes have 48 to 98 points.", "The model leaves out anisotropy, which can hold a collinear order against a small gain.", "The Curie–Weiss temperature is much rougher than an ordering temperature, and can have the wrong sign where couplings compete.", "A coupling's neighbours are the number of such pairs that an atom of its first site has, on average.", "With the same couplings, quantum spins S would have mean-field and Curie–Weiss temperatures (S + 1)/S times as large as these classical ones.", "The values leave out spin–orbit coupling.", "The remaining notes are on the crystal's structure and ground state.", "The ground state's two gaps alone don't show whether spin–orbit coupling has inverted the bands.", "With spin–orbit coupling a gap in r²SCAN is usually too narrow, unless the bands are inverted, so it needn't be nearer the real one than the gap without.", "The magnetic orders were compared without spin–orbit coupling, which is strong on Ir, and can change which is lowest.", "r²SCAN can choose the wrong magnetic order, or give one to a crystal that really has none."], "caution": "Some of these results are doubtful; see the notes after them.", "values": {"neel_temperature_K": null, "mean_field_temperature_K": null, "curie_weiss_temperature_K": -2.3, "model_keeps_the_order": false, "magnon_bandwidth_meV": null, "mean_spins_with_what_they_induce_μB": {"Ir": 1.0}, "chief_couplings": [{"pair": "Ir–Ir", "distance_Å": 5.16, "neighbours": 6, "spins": "67% opposed", "J_meV": -0.05}, {"pair": "Ir–Ir", "distance_Å": 5.78, "neighbours": 6, "spins": "67% opposed", "J_meV": -0.04}, {"pair": "Ir–Ir", "distance_Å": 7.75, "neighbours": 6, "spins": "parallel", "J_meV": -0.01}, {"pair": "Ir–Ir", "distance_Å": 9.31, "neighbours": 6, "spins": "67% opposed", "J_meV": 0.0}]}, "structure": {"cell": {"a": 5.161, "c": 14.868}, "sites": [["Hg", "3a", 0, 0, 0], ["Ir", "3b", 0, 0, 0.5], ["F", "18f", 0.0258, 0.3151, 0.4229]], "relaxed_in": "r²SCAN", "starting_structure": "a calculated one, made by putting other elements into a structure from the Materials Project or the Crystallography Open Database and relaxing it with the learned potential PET-OMat"}, "ground_state": {"method": "r²SCAN", "program": "dft", "energy_above_hull_meV_per_atom": 0, "magnetic_order": "antiferromagnetic", "kind_of_order_is_decided_in_this_method": false}, "notes_on_the_results": {"notes": ["They are fitted to E = −Σ J e·e over pairs of unit vectors, so a positive J favours parallel spins. There are 6 couplings, out to 9.3 Å, which take in those of longer bonds. Of the couplings, 2 are too small to tell from none, and taken as none. The fit misses the energies by 0.00 meV per spin, where those energies span 0.36 meV per spin.", "All of one atom's couplings add up to: Ir +0.10 meV. In such a sum each counts as positive where it favours this order. In the model, parallel spins lie 0.35 meV per spin above this order, with the structure held.", "Cooled in UppASD, the model ends in a spiral or canted state, 0.03 meV per spin below this order. That gain is 37.3% of the cooled state's energy. In that state the Ir–Ir pairs at 5.16 Å that are opposed in this order have a mean cosine of −0.41, and the Ir–Ir pairs at 5.16 Å that are parallel in this order have a mean cosine of −0.14.", "In a classical Monte Carlo (UppASD) the cooled state orders at 0.23 K, against 0.63 K in mean field. Since that state isn't the collinear order that was calculated, neither of its temperatures is given as a value.", "The remaining notes are on the crystal's structure and ground state.", "The magnetic order is undecided, since the lowest states are too close to rank with confidence.", "The gap depends on the order: in r²SCAN and on the same k-points, another state, with a net moment of 1.0 μB per formula unit, has a gap that is 0.11 eV narrower.", "Without a U, the gap in r²SCAN of a compound with moments on an open d shell can be several times too narrow.", "Spin–orbit coupling takes the ground state's largest spin moment from 0.52 to 0.28 μB."]}, "run_times": {"this_property": ["r²SCAN single point, 16 runs (spin-polarised): from 6 s (16 atoms, 90 k-points) to 60 s (32 atoms, 60 k-points) on 16 vCPUs, summing to 8.2 min.", "r²SCAN single point, 2 runs (16 atoms, 98 k-points, spin-polarised): 20 to 22 s each on 4 vCPUs (Intel Xeon).", "UppASD, classical Heisenberg Monte Carlo temperature scan with the model's ground state (2 spins and 24 couplings per cell, supercells of some thousands of spins): 2.1 min on 16 vCPUs (AMD EPYC).", "Together these used 2.8 vCPU-hours."]}}